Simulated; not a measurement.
{"formula": "ScMg4Ag5", "space_group": "P4/mmm", "property": "orbital make-up of the electronic states", "method": {"name": "r²SCAN, with Löwdin's projections of the states", "program": "our DFT code", "known_error": "In our tests on 61 crystals, our DFT code and VASP agreed within 0.05 eV on a centre and 1 point on a share nine times in ten, but another choice of orbitals often changes a share by 10 to 60% of itself, and typically moves a centre by 0.1 eV, or by 0.3 for an early metal's d and 0.7 for a metal's p."}, "notes": ["Our DFT code projects the states on free atoms' orbitals, made orthogonal by Löwdin's method, and our own script averages over energy, so counts and shares are approximate.", "A shell's centre is the mean energy of the middle 80% of its filled states, over all its element's atoms, and its marks are the means around their 10% and 90% points. Its count includes its share of the bonds, so a formally empty shell has one too.", "Energies are from the Fermi level, and states are counted down to −12 eV, or −17 for Sc 3d. A shell may have gaps between its marks, so its centre is a mean and needn't be a level. Weight in a distant band can pull a mark far out, and the centre too.", "Densities of states are of both spins, and are converged to about 5%, except beside narrow peaks and in dips. Those at the Fermi level are averaged over about 0.1 eV, so beside a steep edge they take in its tail.", "The d shell of Sc is wide enough to take in part of the neighbours' states, so its weight in the filled states and at the Fermi level can be too high."], "caution": "Some of these results are doubtful; see the notes after them.", "values": {"filled_shells": {"Sc 3d": {"electrons_per_atom": 1.9, "centre_eV": -1.73, "lower_mark_eV": -5.4, "upper_mark_eV": -0.2}, "Ag 4d": {"electrons_per_atom": 9.9, "centre_eV": -5.34, "lower_mark_eV": -6.0, "upper_mark_eV": -4.7}}, "states_at_the_fermi_level_per_eV_per_atom": 0.37, "mean_states_per_eV_per_atom_in_ranges_from_the_fermi_level": {"−1.5 to 0 eV": 0.36, "−0.3 to 0 eV": 0.39, "0 to 0.3 eV": 0.37, "0 to 1.5 eV": 0.4}, "shares_at_the_fermi_level_percent": {"Sc 3d": 28, "Ag 4d": 5, "the rest": 67}, "states_at_the_fermi_level_per_eV_per_atom_of_its_element": {"Sc 3d": 1.05, "Ag 4d": 0.035}}, "structure": {"cell": {"a": 3.316, "c": 16.764}, "sites": [["Sc", "1a", 0, 0, 0], ["Mg", "2g", 0, 0, 0.2048], ["Mg", "2g", 0, 0, 0.4022], ["Ag", "1d", 0.5, 0.5, 0.5], ["Ag", "2h", 0.5, 0.5, 0.1061], ["Ag", "2h", 0.5, 0.5, 0.3049]], "relaxed_in": "r²SCAN", "starting_structure": "a calculated one from the Alexandria database"}, "ground_state": {"method": "r²SCAN", "program": "our DFT code", "energy_above_hull_meV_per_atom": 11, "magnetic_order": "none"}, "notes_on_the_results": {"notes": ["Within 1.5 eV of the Fermi level the density of states, per eV and atom and averaged over about 0.1 eV, is highest (0.51) at +0.75 eV. Within 1.5 eV of the Fermi level it is lowest (0.30) at −1.35 eV.", "The rest of the states lies in shells that aren't named, such as most elements' outer s, or in no orbital, as between the atoms. At the Fermi level it is so large that the named shells are a poor description. Most metals' empty p shells aren't projected on, so their neighbours' counts and shares take in part of that weight."]}, "run_times": {"this_property": ["Our DFT code, r²SCAN single point with density of states (10 atoms, 363 k-points, 1,600-point k-mesh for the density of states): 21 s on 16 vCPUs (AMD EPYC)."]}}